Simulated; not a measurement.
{"formula": "Ca2PdCu4Ga3", "space_group": "P-4m2", "property": "Bader charges", "method": {"name": "r²SCAN, with Bader's analysis of the density", "program": "our DFT code", "known_error": "In our tests on over 100 crystals, our DFT code's and VASP's mean charges of an element differed by 0.01 e in the median, and by about 0.3 e at most, in perchlorates, where our DFT code's match a calculation with all the electrons."}, "notes": ["Sites are numbered by element in the order of the structure's list, and are given only where an element's atoms differ by 0.05 e or more.", "A Bader charge is not an oxidation state: in a salt it's usually smaller, and in an alloy it also counts how the atoms share the space.", "Our own script averages the atoms' charges, and gives any maximum of the density on a bond between two like atoms of a non-metal or metalloid to those atoms.", "Electrons between the atoms, as in an electride, count as an atom's unless the density has a maximum there."], "values": {"mean_charges_e": {"Ca": 1.41, "Pd": -0.68, "Cu": -0.41, "Ga": -0.16}, "charges_of_unlike_sites_e": {"Cu1": -0.37, "Cu2": -0.37, "Cu3": -0.45, "Ga1": 0.05, "Ga2": -0.27}, "mean_basin_volumes_Å3": {"Ca": 13.7, "Pd": 21.3, "Cu": 17.1, "Ga": 18.7}}, "structure": {"cell": {"a": 4.055, "c": 10.531}, "sites": [["Ca", "2g", 0, 0.5, 0.2496], ["Pd", "1a", 0, 0, 0], ["Cu", "1c", 0.5, 0.5, 0.5], ["Cu", "1d", 0, 0, 0.5], ["Cu", "2g", 0, 0.5, 0.8566], ["Ga", "1b", 0.5, 0.5, 0], ["Ga", "2g", 0, 0.5, 0.6273]], "relaxed_in": "r²SCAN", "starting_structure": "a calculated one from the Alexandria database"}, "ground_state": {"method": "r²SCAN", "program": "our DFT code", "energy_above_hull_meV_per_atom": 78, "magnetic_order": "none"}, "run_times": {"this_property": ["Our DFT code, r²SCAN single point with Bader charges (10 atoms, 486 k-points): 83 s on 4 vCPUs (Intel Xeon)."]}}